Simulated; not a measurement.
{"formula": "Nb2Rh5Ga", "space_group": "Pbam", "property": "plasma frequency and Fermi velocity", "method": {"name": "r²SCAN", "program": "The DFT code and BoltzTraP2 26.3.1", "known_error": "In our tests on 28 metals, its plasma frequencies missed the measured ones by 13% in the median and were mostly too high, most of all in the magnets Fe and FeSn, at 1.7 and 2.6 times the measured."}, "notes": ["BoltzTraP2 interpolated the bands from 2699 irreducible k-points. The sums over the Fermi surface are at 300 K, without spin–orbit coupling. The plasma frequency is Drude's, unscreened. All electrons are taken to have one mean free path λ, which isn't calculated. Correlations that make electrons heavier are left out."], "values": {"plasma_frequency_eV": 1.78, "rms_fermi_velocity_1e5_m_per_s": 3.2, "resistivity_times_mean_free_path_1e-16_ohm_m2": 53.0, "lowest_plasma_frequency_eV": 1.53, "highest_plasma_frequency_eV": 2.19, "resistivity_times_mean_free_path_along_best_axis_1e-16_ohm_m2": 35.5, "resistivity_times_mean_free_path_along_worst_axis_1e-16_ohm_m2": 72.7}, "structure": {"cell": {"a": 5.454, "b": 10.72, "c": 3.99}, "sites": [["Nb", "4g", 0.1876, 0.1398, 0], ["Rh", "2b", 0, 0, 0.5], ["Rh", "4g", 0.2006, 0.3891, 0], ["Rh", "4h", 0.0605, 0.7453, 0.5], ["Ga", "2d", 0, 0.5, 0.5]], "relaxed_in": "r²SCAN", "starting_structure": "a calculated one from the Alexandria database"}, "ground_state": {"method": "r²SCAN", "program": "dft", "energy_above_hull_meV_per_atom": 0, "magnetic_order": "none"}, "notes_on_the_results": {"notes": ["The plasma frequency is 2.19 eV along c, 1.54 along a and 1.53 along b, with a root mean square of 1.78. On their own k-mesh, these sums have 0.17 states per eV and atom at the Fermi level.", "The resistivity times λ is 35.5 × 10⁻¹⁶ Ω m² along c, 68.2 along a and 72.7 along b, with a harmonic mean of 53.0."]}, "run_times": {"this_property": ["r²SCAN single point with band energies, 13 runs (16 atoms, 192 k-points): from 30 s (bands at 64 k-points) to 73 s (bands at 674 k-points) on 16 vCPUs (Intel Xeon), summing to 10 min.", "BoltzTraP2, band interpolation and Boltzmann transport, 5 runs (16 atoms, 10 bands): from 3 s (64 irreducible k-points) to 40 s (2,699 irreducible k-points) on 4 vCPUs, summing to 61 s.", "Together these used 2.8 vCPU-hours."]}}